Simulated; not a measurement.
{"formula": "RbTlCaF4", "space_group": "I4mm", "property": "band gap", "method": {"name": "HSE06, without phonons or spin–orbit coupling, but for the values that name the coupling", "program": "dft", "known_error": "In our tests on ten halides of Tl or Pb, HSE06 without spin–orbit coupling missed the measured gap by 0.3 eV on average, either way."}, "notes": ["The change that spin–orbit coupling makes to the gap is from HSE06 made self-consistent with it.", "In our tests on five halides of Tl or Pb, HSE06's gap with the coupling was 0.4 to 1.0 eV narrower than the measured one.", "Coordinates of k are in the reciprocal axes of the conventional cell."], "values": {"band_gap_eV": 5.48, "gap_type": "direct", "valence_top_at": "zone-boundary point k = (0.5, 0, 0.5)", "conduction_bottom_at": "zone-boundary point k = (0.5, 0, 0.5)", "least_direct_gap_eV": 5.48, "band_gap_with_spin_orbit_eV": 5.24, "least_direct_gap_with_spin_orbit_eV": 5.24}, "structure": {"cell": {"a": 4.415, "c": 13.915}, "sites": [["Rb", "2a", 0, 0, 0], ["Tl", "2a", 0, 0, 0.2995], ["Ca", "2a", 0, 0, 0.6461], ["F", "2a", 0, 0, 0.4819], ["F", "2a", 0, 0, 0.8064], ["F", "4b", 0, 0.5, 0.1405]], "relaxed_in": "r²SCAN", "starting_structure": "a calculated one from the Alexandria database"}, "ground_state": {"method": "r²SCAN", "program": "dft", "energy_above_hull_meV_per_atom": 42, "band_gap_eV": 4.68, "band_gap_with_spin_orbit_eV": 4.41, "magnetic_order": "none"}, "run_times": {"this_property": ["HSE06 single point with band energies, 2 runs (7 atoms): 8 s (75 k-points, bands at 1 k-point) and 13 s (32 k-points, bands at 3 k-points) on 16 vCPUs (Intel Xeon).", "HSE06+SOC single point with band energies (7 atoms, 32 k-points, bands at 3 k-points): 80 s on 16 vCPUs (Intel Xeon).", "Together these used 27 vCPU-minutes."]}}